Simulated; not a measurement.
{"material": "amorphous Hf₄₅Mg₃₉Zr₁₆ oxynitride with 7% N", "family": "amorphous high-κ oxides", "design": {"base": "Hf", "second": "Mg", "second_percent": 39, "third": "Zr", "third_percent": 16, "fourth": null, "fourth_percent": 0, "nitrogen": 7}, "nominal_atomic_percent": {"Hf": 17.61, "Mg": 15.26, "N": 4.26, "O": 56.61, "Zr": 6.26}, "method": "One cell of this glass, which learned potentials quenched from the melt and DFT then relaxed. One cell's values scatter about the glass's. Springs kept the hot anions from pairing. So fast a quench leaves more disorder than a real glass has, and the composition may really crystallise or unmix. VASP then calculated the cells in r²SCAN+rVV10 at one k-point, without spin. A learned potential proposes how the ions follow a strain or a field, and directions in which it slides are pinned. That can leave one cell's modulus a fifth too high. The moduli are Voigt's averages, an upper bound. Neighbours are counted within 1.32 times the cation's usual distance to its three nearest anions, and their means are over the cations. The mean bond length averages each kind of bond's median. The formation energy is from the elements' crystals and molecules, with no correction. The electrons' responses are plain r²SCAN's. The spectrum is of independent electrons on a finer mesh, with the empty bands raised by HSE06's shift. Tauc's line is fitted where α is 30,000 to 200,000 per cm, and no gap is given where it ends well below the cells' lowest transitions. The index is at 633 nm, from ε∞ in a finite field, with that spectrum's dispersion.", "check_against_measurements": {"summary": "Against measurements on dense films and bulk glasses of oxides and oxynitrides, this method's mean error, and its root-mean-square error in a change, were: density 1% low and 5% (45 cases); Young's modulus 18% low and 21% (29 cases); index 1% high and 3% (34 cases); dielectric constant κ 3% low and 37% (76 cases); Tauc gap 13% low and 23% (31 cases, and 1 with no value). Over amorphous materials of all sorts, they were 1% high and 2% for 50 bond lengths, and 1% high and 13% for 53 coordination numbers. No formation energy or thermal conductivity was compared.", "properties": {"density": {"bar": "met", "least_change_taken_as_resolved": "12%"}, "Young's modulus": {"bar": "missed, with an error in a change of 21% (23% among films), against a bar of 11% and 64% for predicting no change", "least_change_taken_as_resolved": "26%"}, "refractive index": {"bar": "missed, with an error in a change of 4.1% among films, against a bar of 3.5% and 19% for predicting no change", "least_change_taken_as_resolved": "7%"}, "dielectric constant κ": {"bar": "missed, with an error in a change of 37% (45% among films), against a bar of 15% and 90% for predicting no change", "least_change_taken_as_resolved": "57%"}, "Tauc gap": {"bar": "missed, with an error in a change of 23%, against a bar of 9% and 39% for predicting no change", "least_change_taken_as_resolved": "26%"}, "mean bond length": {"bar": "missed, with an error in a change of 2.7% among films, against a bar of 2% and 22% for predicting no change", "least_change_taken_as_resolved": "4%"}, "mean coordination number": {"bar": "missed, with an error in a change of 13% (15% among films), against a bar of 10% and 69% for predicting no change", "least_change_taken_as_resolved": "17%"}}}, "atoms_in_the_cell": {"Hf": 17, "Mg": 15, "N": 4, "O": 55, "Zr": 6}, "density_g_per_cm3": 6.69, "youngs_modulus_gpa": 125.856, "mean_coordination": 5.421, "mean_bond_length_angstrom": 2.069, "formation_energy_ev_per_atom": -3.293, "static_dielectric_constant": 16.869, "refractive_index": 2.015, "tauc_gap_ev": 4.435, "bulk_modulus_gpa": 118.799, "shear_modulus_gpa": 47.549, "electronic_dielectric_constant": 3.926, "hse06_gap_between_levels_at_gamma_ev": 4.627, "failures": [], "structure_from_the_learned_potential": {"cubic_cell_side_angstrom": 10.67, "positions_angstrom": {"Hf": [[1.232, 9.422, 3.381], [9.607, 0.684, 4.487], [9.257, 6.995, 0.376], [1.035, 4.495, 0.665], [8.046, 9.734, 9.92], [0.784, 6.93, 8.678], [5.811, 1.323, 10.427], [4.424, 9.098, 3.925], [0.517, 2.951, 3.393], [9.382, 9.107, 6.536], [6.37, 8.674, 6.611], [0.029, 3.948, 6.608], [2.08, 0.639, 5.945], [3.44, 9.108, 8.935], [1.801, 5.977, 3.616], [0.137, 1.941, 9.046], [7.621, 1.674, 2.154]], "Mg": [[2.448, 7.576, 0.91], [2.871, 4.626, 8.642], [4.225, 6.598, 6.84], [6.222, 6.203, 5.049], [8.447, 3.847, 10.03], [1.789, 7.775, 5.94], [8.043, 1.554, 7.642], [9.205, 6.44, 4.399], [4.573, 1.959, 3.42], [7.83, 3.681, 5.008], [0.499, 10.019, 10.526], [7.288, 5.623, 2.087], [3.31, 1.68, 8.626], [8.301, 5.971, 7.684], [6.676, 1.045, 5.229]], "N": [[8.146, 8.262, 5.155], [1.32, 4.1, 4.904], [4.648, 2.162, 1.339], [1.003, 4.996, 8.113]], "O": [[1.045, 0.963, 3.972], [4.557, 5.597, 8.558], [4.109, 0.086, 10.228], [5.082, 2.54, 9.071], [0.128, 7.805, 6.99], [1.751, 1.162, 10.007], [3.519, 3.335, 7.373], [9.937, 9.686, 3.285], [6.837, 2.663, 6.506], [9.658, 2.688, 5.031], [8.689, 7.194, 2.409], [7.018, 0.564, 8.968], [5.112, 4.85, 5.949], [9.778, 0.28, 9.271], [3.039, 10.659, 7.608], [3.795, 0.086, 2.878], [7.334, 2.607, 0.41], [7.151, 4.792, 8.832], [4.072, 7.739, 10.501], [9.47, 6.753, 9.034], [2.693, 7.598, 7.694], [0.638, 6.474, 0.207], [2.72, 7.977, 2.908], [0.257, 4.814, 2.567], [7.743, 0.211, 3.645], [2.849, 6.141, 5.31], [10.386, 3.254, 10.507], [9.338, 2.972, 8.054], [4.015, 3.999, 3.433], [7.512, 5.295, 3.964], [7.165, 0.012, 0.938], [9.575, 9.044, 0.366], [9.508, 1.938, 2.619], [7.314, 7.822, 10.41], [6.699, 6.712, 6.923], [2.799, 4.034, 10.446], [5.54, 10.161, 5.342], [5.609, 5.48, 0.921], [8.378, 0.345, 6.144], [1.843, 2.72, 1.848], [5.963, 8.383, 2.901], [1.092, 2.012, 7.22], [8.545, 5.211, 0.701], [0.173, 10.339, 5.865], [6.553, 2.419, 3.713], [0.516, 7.4, 4.193], [9.225, 5.199, 6.086], [4.968, 7.707, 5.383], [2.517, 9.453, 5.057], [5.25, 8.47, 8.291], [3.461, 1.852, 5.102], [2.602, 5.646, 1.755], [1.561, 10.025, 1.507], [1.642, 8.614, 9.8], [8.025, 8.991, 7.961]], "Zr": [[3.355, 3.906, 5.407], [5.64, 6.719, 9.901], [2.908, 0.961, 1.16], [4.118, 4.181, 1.412], [7.882, 8.867, 3.196], [5.71, 3.922, 7.723]]}}, "structure_relaxed_by_dft": {"cubic_cell_side_angstrom": 10.661, "positions_angstrom": {"Hf": [[1.234, 9.438, 3.39], [9.589, 0.681, 4.494], [9.277, 6.986, 0.374], [1.032, 4.47, 0.668], [8.044, 9.707, 9.905], [0.799, 6.935, 8.668], [5.824, 1.31, 10.43], [4.412, 9.089, 3.915], [0.497, 2.944, 3.395], [9.373, 9.101, 6.536], [6.362, 8.664, 6.591], [0.019, 3.951, 6.607], [2.088, 0.644, 5.95], [3.444, 9.092, 8.937], [1.782, 5.962, 3.622], [0.13, 1.913, 9.017], [7.598, 1.675, 2.17]], "Mg": [[2.472, 7.558, 0.92], [2.866, 4.596, 8.63], [4.209, 6.596, 6.823], [6.197, 6.181, 5.032], [8.451, 3.842, 10.016], [1.781, 7.772, 5.931], [8.029, 1.555, 7.648], [9.169, 6.459, 4.4], [4.558, 1.968, 3.421], [7.829, 3.695, 5.019], [0.503, 10.01, 10.525], [7.299, 5.619, 2.068], [3.35, 1.656, 8.645], [8.287, 5.983, 7.684], [6.65, 1.054, 5.244]], "N": [[8.139, 8.283, 5.13], [1.303, 4.108, 4.9], [4.651, 2.155, 1.345], [1.01, 5.004, 8.085]], "O": [[1.046, 0.968, 3.977], [4.536, 5.592, 8.541], [4.103, 0.1, 10.206], [5.114, 2.547, 9.081], [0.119, 7.787, 6.975], [1.741, 1.166, 9.994], [3.524, 3.292, 7.376], [9.929, 9.7, 3.263], [6.839, 2.677, 6.519], [9.647, 2.684, 5.026], [8.687, 7.183, 2.405], [7.005, 0.539, 8.954], [5.095, 4.841, 5.943], [9.765, 0.243, 9.228], [3.031, 10.654, 7.614], [3.777, 0.091, 2.891], [7.344, 2.595, 0.412], [7.126, 4.832, 8.857], [4.076, 7.723, 10.481], [9.473, 6.757, 9.021], [2.694, 7.607, 7.68], [0.662, 6.461, 0.196], [2.729, 7.982, 2.915], [0.26, 4.81, 2.565], [7.725, 0.224, 3.666], [2.834, 6.131, 5.323], [10.394, 3.234, 10.481], [9.314, 2.983, 8.07], [4.004, 3.997, 3.433], [7.495, 5.293, 3.948], [7.171, 10.659, 0.943], [9.574, 9.036, 0.381], [9.486, 1.942, 2.622], [7.328, 7.799, 10.4], [6.68, 6.694, 6.905], [2.801, 4.02, 10.437], [5.521, 10.153, 5.355], [5.623, 5.474, 0.907], [8.37, 0.347, 6.157], [1.838, 2.724, 1.848], [5.959, 8.399, 2.881], [1.051, 2.011, 7.184], [8.584, 5.192, 0.707], [0.182, 10.325, 5.851], [6.541, 2.427, 3.727], [0.518, 7.406, 4.19], [9.187, 5.191, 6.078], [4.961, 7.697, 5.36], [2.522, 9.452, 5.068], [5.259, 8.458, 8.29], [3.463, 1.847, 5.094], [2.608, 5.642, 1.764], [1.561, 10.029, 1.511], [1.644, 8.614, 9.796], [8.01, 8.951, 7.95]], "Zr": [[3.346, 3.899, 5.405], [5.66, 6.705, 9.862], [2.902, 0.963, 1.153], [4.122, 4.189, 1.41], [7.881, 8.885, 3.137], [5.702, 3.928, 7.726]]}}, "run_times": ["melt and quench on the learned potential PET-MAD-S 1.6, 6 runs (97 to 100 atoms): 3,234 to 8,465 s each on 4 vCPUs (AMD EPYC, Intel Xeon).", "r²SCAN+rVV10 relaxation in VASP, 6 runs (97 to 100 atoms): 258 to 618 s each on 16 vCPUs (AMD EPYC, Intel Xeon).", "r²SCAN response to a field in VASP, 4 runs (97 to 100 atoms): 712 to 1,078 s each on 16 vCPUs (AMD EPYC, Intel Xeon).", "r²SCAN+rVV10 force constants in VASP, 4 runs (97 to 100 atoms): 459 to 1,037 s each on 16 vCPUs (AMD EPYC).", "r²SCAN+rVV10 elastic constants in VASP, 6 runs (97 to 100 atoms): 691 to 2,166 s each on 16 vCPUs (AMD EPYC, Intel Xeon).", "HSE06 levels in VASP, 4 runs (97 to 100 atoms): 142 to 445 s each on 16 vCPUs (AMD EPYC, Intel Xeon).", "r²SCAN optical spectrum in VASP, 4 runs (97 to 100 atoms): 429 to 649 s each on 16 vCPUs (AMD EPYC, Intel Xeon)."]}